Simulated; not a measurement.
{"formula": "FeRhPt2", "space_group": "P4/mmm", "property": "magnetic ground state among collinear orders", "method": {"name": "r²SCAN", "program": "dft", "known_error": "On metals of V to Ni other than oxides and halides in our tests, it told rightly whether a magnet has a net moment or is an antiferromagnet in 82 of 96, made strong magnets' net moments 14% too large on average, and gave moments to 13 of 22 that have no magnetic order. Its competing phases and elements may have used any of our builds. Put on one zero, their energies agreed within 0.13 meV per atom in nine of ten, but about one magnetic run in fifty ended in another state."}, "notes": ["The moments are spins alone, and a site's is that within a sphere whose radius is about 0.4 of its atom's shortest bond.", "The values with spin–orbit coupling rest on a further run, with no atom moved and the spins started along c. All the others leave it out.", "Moments that are too large can reverse the polarisation's sign, as they do in iron.", "r²SCAN puts the magnetic metals Cr, Fe and Co too low in energy beside many of their compounds, so one that has been made can seem unstable, most of all where that element is among its competing phases.", "In our tests r²SCAN made most magnetic metals' net moments too large, a few by over half. A weak moment can be several times too large, and even a large one may not be real.", "The magnetic orders were compared without spin–orbit coupling, which is strong on Rh, and can change which is lowest."], "caution": "Some of these results are doubtful; see the notes after them.", "structure": {"cell": {"a": 2.714, "c": 7.777}, "sites": [["Fe", "1a", 0, 0, 0], ["Rh", "1b", 0, 0, 0.5], ["Pt", "2h", 0.5, 0.5, 0.2404]], "relaxed_in": "r²SCAN", "starting_structure": "a calculated one from the Alexandria database"}, "values": {"magnetic_order": "ferromagnetic", "kind_of_order_is_decided_in_this_method": true, "net_moment_μB_per_formula_unit": 5.07, "magnetisation_T": 1.03, "site_moments_μB": {"Fe": 3.33, "Rh": 1.01, "Pt": 0.45}, "spin_polarisation_at_fermi_level_percent": -37, "with_spin_orbit": {"sizes_of_spin_moments_μB": {"Fe": 3.31, "Rh": 0.93, "Pt": 0.42}, "net_spin_moment_μB_per_formula_unit": 4.92}, "without_it_on_the_same_k_points": {"sizes_of_spin_moments_μB": {"Fe": 3.33, "Rh": 0.98, "Pt": 0.44}, "net_spin_moment_μB_per_formula_unit": 5.02}, "list_of_orders": [{"order": "parallel spins", "energy_meV_per_magnetic_atom": 0}, {"order": "spins opposed in none of the Fe–Fe pairs at 2.71 Å and half at 7.78 Å", "energy_meV_per_magnetic_atom": 11.0}, {"order": "spins opposed in none of the Fe–Fe pairs at 2.71 Å and all at 7.78 Å", "energy_meV_per_magnetic_atom": 18.5}, {"order": "parallel spins on Fe with Rh opposed", "energy_meV_per_magnetic_atom": 53}, {"order": "spins opposed in all of the Fe–Fe pairs at 2.71 Å and none at 7.78 Å", "energy_meV_per_magnetic_atom": 134}]}, "ground_state": {"method": "r²SCAN", "program": "dft", "energy_above_hull_meV_per_atom": 74}, "notes_on_the_results": {"notes": ["By their coarse meshes of k-points, the list's energies can be several meV off.", "The polarisation is averaged over about 0.1 eV, and is negative since it favours the minority spin.", "The crystal lies 74 meV per atom above another structure of this formula, one from OQMD in space group P4/mmm too but with its atoms arranged differently.", "This is the lowest state found from 12 collinear starts. The list's distances and energies, per Fe, are from rougher runs with fewer k-points, on the structure relaxed from parallel spins. With the two compared states relaxed and with the full k-points, the best other state of short period (spins opposed in none of the pairs at 2.71 Å and all at 7.78 Å) lies 17.3 meV per Fe higher. An order that turns over less often, as with two layers up and two down, or unevenly, as with one spin in four, lies closer to parallel spins, at +6.8 meV per Fe with the full k-points, but isn't counted as the best other state. The list leaves out further states, from +98 up."]}}